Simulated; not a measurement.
{"formula": "Zr2CoSi2", "space_group": "C2/m", "property": "magnetic moments under pressure", "method": {"name": "r²SCAN, from cells of slightly less and more volume with the shape and atoms relaxed, at 0 K", "program": "dft", "known_error": "In our tests of r²SCAN on three strongly magnetic metals, the net moment's fall with pressure was within 12% of the measured one in two of them, but three times too small in YFe₂, and in 29 crystals whose d ln m/d ln V was 1 or more, another meta-GGA found no magnetic order in half, and typically differed by a factor of two in the rest."}, "notes": ["The remaining notes are on the crystal's structure and ground state.", "r²SCAN can give a metal moments that are too large, or that the real one lacks, and can choose the wrong order."], "values": {"log_moment_slope_with_log_volume": 2.42, "hydrostatic_bulk_modulus_GPa": 160}, "structure": {"cell": {"a": 9.845, "b": 3.911, "c": 9.452, "beta": 118.49}, "sites": [["Zr", "4i", 0.001, 0, 0.1744], ["Zr", "4i", 0.187, 0, 0.6007], ["Co", "4i", 0.2755, 0, 0.127], ["Si", "4i", 0.3548, 0, 0.9303], ["Si", "4i", 0.4876, 0, 0.6232]], "relaxed_in": "r²SCAN", "starting_structure": "a calculated one from the Materials Project"}, "ground_state": {"method": "r²SCAN", "program": "dft", "energy_above_hull_meV_per_atom": 0, "magnetic_order": "antiferromagnetic"}, "notes_on_the_results": {"notes": ["With 2% less and more volume (steps of 0.02 in ln V), and the shape and atoms relaxed, in the same magnetic order, the pressure changes by +3.33 and −3.06 GPa, which is a bulk modulus of 160 GPa. Each 1% of volume changes a by 0.32%, b by 0.34% and c by 0.34%, and the angles too.", "The integral of the spin density's size, which is 0.26 μB per atom, changes by −4.88% when squeezed and by +4.82% when stretched, so d ln m/d ln V is 2.42."]}, "run_times": {"this_property": ["r²SCAN relaxation in a fixed cell, 7 runs (20 atoms, 270 k-points, spin-polarised): from 27 s (2 steps) to 69 s (4 steps) on 16 vCPUs (AMD EPYC), summing to 5.5 min."]}}